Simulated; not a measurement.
{"formula": "SrLaCrO4", "space_group": "I4mm", "property": "infrared spectrum", "method": {"name": "r²SCAN+U (U = 1 eV on Cr), from the harmonic vibrations at Γ and the Born charges, with those charges from Berry phases, and with the electronic permittivity in HSE06", "program": "dft", "known_error": "In our tests of r²SCAN on 200 measured infrared and Raman lines of 41 crystals, half of the frequencies were within 1.6% and nine in ten within 7%, soft ones worst, but no intensity was compared with a measurement; none of those tests was on a magnet."}, "notes": ["In our tests HSE06's electronic permittivity was 5% below the measured one in MnO, and 7 to 25% below PBEsol+U's in four oxides.", "By symmetry, the optical modes are B1, seen in Raman spectra alone; and 5A1 + 6E, seen in both Raman and infrared spectra.", "Only a few kinds of bond are examined in naming a mode's motion, so it may also stretch others.", "The magnetic order has less symmetry than the atoms, and the modes are averaged over its domains, so any splitting that it causes is left out.", "The lines are at their harmonic, transverse frequencies. Stability away from Γ wasn't calculated. Intensities are areas, averaged over directions and for a mole of the formula as it's written. A relative one has the largest as 100, and is null where symmetry forbids the line. Brackets give the direction of the field that is absorbed. Only the main shares of the kinetic energy are given.", "The remaining notes are on the crystal's structure and ground state.", "In our tests on oxides, the gap in r²SCAN with a U missed measured ones by 0.5 eV on average, and was about as often too wide as too narrow.", "r²SCAN+U can choose the wrong magnetic order, or give one to a crystal that really has none."], "caution": "Some of these results are doubtful; see the notes after them.", "structure": {"cell": {"a": 3.871, "c": 12.416}, "sites": [["Sr", "2a", 0, 0, 0], ["La", "2a", 0, 0, 0.2824], ["Cr", "2a", 0, 0, 0.6387], ["O", "2a", 0, 0, 0.4724], ["O", "2a", 0, 0, 0.804], ["O", "4b", 0, 0.5, 0.1458]], "relaxed_in": "r²SCAN+U (U = 1 eV on Cr)", "starting_structure": "a calculated one, made by putting other elements into a structure from the Materials Project or the Crystallography Open Database and relaxing it with the learned potential PET-OMat"}, "values": {"infrared_active_lines": 11, "strongest_line_cm-1": 357, "its_intensity_km_per_mol": 1729, "total_intensity_km_per_mol": 6250, "highest_polar_longitudinal_frequency_cm-1": 744, "lines": [{"frequency_cm-1": 105, "symmetry": "E (⊥ c)", "relative_intensity": 8, "raman_active": true, "kinetic_energy": "La 51%, Sr 40%"}, {"frequency_cm-1": 152, "symmetry": "E (⊥ c)", "relative_intensity": 62, "raman_active": true, "kinetic_energy": "O 44%, Sr 34%, Cr 18%"}, {"frequency_cm-1": 215, "symmetry": "A1 (∥ c)", "relative_intensity": 12, "raman_active": true, "kinetic_energy": "Sr 51%, Cr 31%, O 18%"}, {"frequency_cm-1": 230, "symmetry": "A1 (∥ c)", "relative_intensity": 6, "raman_active": true, "kinetic_energy": "La 58%, Sr 23%"}, {"frequency_cm-1": 254, "symmetry": "E (⊥ c)", "relative_intensity": 0, "raman_active": true, "kinetic_energy": "O 98%"}, {"frequency_cm-1": 275, "symmetry": "E (⊥ c)", "relative_intensity": 2, "raman_active": true, "kinetic_energy": "O 78%, Cr 19%"}, {"frequency_cm-1": 323, "symmetry": "B1", "relative_intensity": null, "raman_active": true, "kinetic_energy": "O 100%"}, {"frequency_cm-1": 357, "symmetry": "A1 (∥ c)", "relative_intensity": 100, "raman_active": true, "kinetic_energy": "O 59%, Cr 40%", "motion": "stretches Cr–O"}, {"frequency_cm-1": 387, "symmetry": "E (⊥ c)", "relative_intensity": 67, "raman_active": true, "kinetic_energy": "O 70%, Cr 29%"}, {"frequency_cm-1": 489, "symmetry": "A1 (∥ c)", "relative_intensity": 8, "raman_active": true, "kinetic_energy": "O 98%"}, {"frequency_cm-1": 511, "symmetry": "A1 (∥ c)", "relative_intensity": 0, "raman_active": true, "kinetic_energy": "O 99%", "motion": "stretches Cr–O"}, {"frequency_cm-1": 634, "symmetry": "E (⊥ c)", "relative_intensity": 95, "raman_active": true, "kinetic_energy": "O 85%, Cr 15%", "motion": "stretches Cr–O"}]}, "ground_state": {"method": "r²SCAN+U", "program": "dft", "energy_above_hull_meV_per_atom": 0, "magnetic_order": "antiferromagnetic"}, "notes_on_the_results": {"notes": ["The second strongest line, at 634 cm⁻¹, is 95% as strong as the strongest, so a small error could make them change places.", "The Born charges, as means over directions and each element's atoms, are 2.55 for Sr, 4.11 for La, 3.36 for Cr and −2.50 for O. A line's dipole needn't follow from the mean Born charges, since their principal values run from −3.96 to −1.75 for O."]}, "run_times": {"this_property": ["r²SCAN+U finite-difference Γ-point phonons with their ground state (14 atoms, 96 k-points, spin-polarised): 1.9 min on 16 vCPUs (AMD EPYC).", "r²SCAN+U single point with Berry-phase polarisation, 19 runs (14 atoms, 6×6×6 k-mesh, spin-polarised): 10 to 38 s each on 16 vCPUs, summing to 6.4 min.", "HSE06 single point (14 atoms, 36 k-points, spin-polarised): 18 s on 16 vCPUs (AMD EPYC).", "HSE06 DFPT permittivity and Born charges with their ground state (14 atoms, 36 k-points, further k-points of its own for the field's response, spin-polarised): 7.5 min on 32 vCPUs (Intel Xeon).", "Together these used 6.3 vCPU-hours."]}}